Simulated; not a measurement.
{"formula": "GdIr2", "space_group": "Fd-3m", "property": "surface energy and work function", "of": {"face": "(1 1 1)", "terminations": ["Ir, with Gd at 0.55 Å beneath it as cut", "Gd, with 3 Ir at 1.64 Å beneath it as cut"]}, "method": {"name": "r²SCAN on a slab", "program": "dft", "known_error": "In our r²SCAN tests on four faces of Fe and Ni, work functions were 0.25 to 1.0 eV too low, and Fe's mean surface energy matched measurement; other magnets' are untested."}, "notes": ["The slab was started in the crystal's magnetic order, and no other was tried at the face.", "The surface stress is rough: in our test on one face of a metal, it went from 0.8 to 1.9 N/m with the mesh and the thickness.", "The moments are sizes, for each element's outermost atoms, however deep those lie. Each is within a sphere whose radius is about 0.4 of its atom's shortest bond, so a change in that bond at the face changes the value by that alone.", "The cut breaks 36.3 Gd–Ir (3.14 Å), 12.1 Gd–Gd (3.28 Å) and 12.1 Ir–Ir (2.67 Å) bonds per nm², for the two new faces together.", "The slab's two sides differ, so its energy and stress are their means, and any pair of numbers is in the order of the terminations.", "The slab is bare and stoichiometric. A learned potential (PET-OMat, with Tb for Gd) chose its cut and starting positions, from which r²SCAN relaxed it, with its middle held. A reconstruction may have been missed, and no other thickness was tried.", "The values leave out spin–orbit coupling.", "The remaining notes are on the crystal's structure and ground state.", "r²SCAN can choose the wrong magnetic order in a metal."], "caution": "The crystal's structure or ground state is in some doubt; see the notes after the results.", "structure": {"origin_choice": 2, "cell": {"a": 7.565}, "sites": [["Gd", "8a", 0.125, 0.125, 0.125], ["Ir", "16d", 0.5, 0.5, 0.5]], "relaxed_in": "r²SCAN", "starting_structure": "a measured one from the Crystallography Open Database", "slab": {"atoms": 18, "thickness_A": 13.1, "surface_cell": {"a": 5.35, "b": 5.35, "gamma": 120.0}}}, "values": {"mean_surface_energy_J_per_m2": 2.1, "work_function_eV": [3.58, 2.09], "mean_tensile_surface_stress_averaged_over_directions_N_per_m": 3.4, "outer_atoms_move_out_from_slab_middle_A": [{"Ir": -0.13}, {"Gd": -0.26}], "moment_within_spheres_of_topmost_atoms_μB": [{"Gd": 7.11}, {"Gd": 7.17}], "their_moment_within_spheres_in_the_crystal_μB": [{"Gd": 7.11}, {"Gd": 7.11}]}, "ground_state": {"method": "r²SCAN", "program": "dft", "energy_above_hull_meV_per_atom": 0, "magnetic_order": "ferromagnetic"}, "notes_on_the_results": {"notes": ["Another cut of this face gives 2.08 J/m², as the mean of its two sides.", "Another cut of this face gives 2.07 J/m².", "The remaining notes are on the crystal's structure and ground state.", "Spin–orbit coupling takes the ground state's density of states at the Fermi level from 0.45 to 0.67 per eV per atom. So large a change may come from a sharp peak, and is then unreliable."]}, "run_times": {"this_property": ["The learned potential PET-OMat, first guess at the structure, which DFT may not use (6 atoms): 7 s on 4 vCPUs (Intel Xeon).", "The learned potential PET-OMat, screening and relaxations of candidate slabs, 4 runs (at most 96 atoms): from 29 s (1 face) to 92 s (7 faces) on 16 vCPUs, summing to 3.4 min.", "r²SCAN relaxation in a fixed cell, 8 runs (spin-polarised, cell with vacuum): from 64 s (18 atoms, 49 k-points, 6 steps) to 7.1 min (36 atoms, 25 k-points, 6 steps) on 16 vCPUs, summing to 22 min.", "r²SCAN single point, 11 runs (spin-polarised): from 46 s (18 atoms, 121 k-points, cell with vacuum) to 5.4 min (36 atoms, 66 k-points, cell with vacuum) on 16 vCPUs, summing to 35 min.", "r²SCAN single point, 3 runs (6 atoms, spin-polarised): from 2.3 min (1,815 k-points) to 4.6 min (2,200 k-points) on 4 vCPUs (Intel Xeon), summing to 9.6 min.", "Together these used 17 vCPU-hours.", "These runs were for 8 cuts of its faces together."]}}